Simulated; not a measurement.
{"formula": "WMo", "space_group": "Pm-3m", "property": "electron–phonon coupling and superconductivity", "method": {"name": "Harmonic phonons and their coupling to the electrons by linear response in r²SCAN, without spin–orbit coupling, and then the isotropic Eliashberg equations, with an assumed μ* of 0.13, the conventional value (arXiv:cond-mat/9604124), which we take at the phonons' root mean square energy", "program": "dft", "known_error": "In our tests on 39 superconductors it gave 0.3 to 5.5 times the measured transition temperature, and typically 1.3 times, on 20 its λ was typically 1.5 times the value inferred from experiment, and a few metals that hardly superconduct, or don't, got transitions of up to 12 K."}, "notes": ["The mesh of phonons stands for a supercell 13 Å wide. The electrons' smearing of 0.4 eV, with which the phonons were calculated, can hide a weak charge-density wave. For the sums over the Fermi surface, the phonons and their coupling were interpolated onto a much denser mesh.", "The anisotropic transition temperature is from equations that let the gap vary over the Fermi surface, and follow the density of states away from the Fermi level.", "Spin–orbit coupling is left out, which may matter with W.", "A transition temperature of zero means that none was found down to 0.1 K."], "caution": "Some of these results are doubtful; see the notes after them.", "values": {"electron_phonon_coupling_lambda": 0.34, "lambda_by_the_element_that_moves": {"W": 0.16, "Mo": 0.19}, "three_lowest_branches_share_of_lambda_percent": 41, "most_strongly_coupled_share_of_the_zone_that_gives_half_of_lambda_percent": 32, "superconducting_temperature_K": 0.0, "superconducting_temperature_at_other_mu_star_K": {"0.10": 0.33, "0.16": 0}, "superconducting_temperature_anisotropic_K": 0.17, "sommerfeld_coefficient_with_phonon_enhancement_mJ_per_K2_per_mol_of_formula_units": 3.2, "states_of_both_spins_at_fermi_level_per_eV_per_atom": 0.51, "plasma_energy_eV": 7.4, "root_mean_square_fermi_speed_1e6_m_per_s": 0.81, "coupling_weighted_logarithmic_mean_phonon_energy_meV": 21, "coupling_weighted_root_mean_square_phonon_energy_meV": 23, "lambda_times_mean_square_phonon_energy_meV2": 180, "phonon_energy_below_which_half_of_lambda_lies_meV": 23, "highest_phonon_energy_meV": 34}, "structure": {"cell": {"a": 3.159}, "sites": [["W", "1a", 0, 0, 0], ["Mo", "1b", 0.5, 0.5, 0.5]], "relaxed_in": "r²SCAN", "starting_structure": "a calculated one from the Open Quantum Materials Database"}, "ground_state": {"method": "r²SCAN", "program": "dft", "energy_above_hull_meV_per_atom": 0, "magnetic_order": "none"}, "notes_on_the_results": {"notes": ["The density of states is averaged over much less than 0.1 eV, and a mean over that range differs from it.", "With an eighth of the points on the mesh for the Fermi surface, λ comes out 2% higher. The full mesh's density of states is within 3% of the converged one. The phonons' own mesh wasn't refined. At q = (0.5, 0, 0) and q = (0.5, 0.5, 0) in the reciprocal axes of the cell that is given, where a distortion would double the primitive cell, the phonons are merely interpolated, so an instability there could be missed."]}, "run_times": {"this_property": ["r²SCAN single point (2 atoms, 7×7×7 k-mesh): 4 s on 4 vCPUs (AMD EPYC).", "r²SCAN relaxation, 2 runs (2 atoms, 4 steps): 7 s (2,916 k-points) and 14 s (6,912 k-points) on 4 vCPUs (AMD EPYC).", "r²SCAN DFPT electron–phonon coupling with its ground state, Boltzmann resistivity and Eliashberg equations (2 atoms, 1,458 k-points, 54-point q-mesh, 21,296-point fine k- and q-mesh): 4.0 min on 16 vCPUs (AMD EPYC).", "Together these used 65 vCPU-minutes."]}}